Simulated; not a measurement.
{"formula": "Tm2H4Se", "space_group": "R-3m", "property": "refractive index and optical absorption", "method": {"name": "r²SCAN by independent particles, moved to HSE06's gap, without excitons, local fields, phonons or spin–orbit coupling", "program": "our DFT code", "known_error": "We have no test with 4f electrons held in the core, and in our tests on 54 other crystals with direct gaps over 1.2 eV, it missed the refractive index measured below the gap by 3% on average."}, "notes": ["The 4f electrons of Tm are held in the core, so every transition from or to them is missing, and the real crystal can absorb light below these onsets.", "The onsets share the error of HSE06's gap. In our tests on six semiconductors with 4f electrons in the core, HSE06's gap was narrower than the measured one, mostly an edge of absorption, by 0.35 eV on average and by up to 0.6.", "The remaining notes are on the crystal's structure and ground state.", "Tm is calculated as trivalent, with its 4f electrons held in the core, so their moment and levels are left out. Its PAW file is pslibrary's, regenerated with an added f projector that was set by agreement with VASP.", "Tm's empty 4f level may really lie below the conduction band, and narrow the gap.", "The gap in r²SCAN is typically 20 to 30% too narrow, by our tests."], "values": {"refractive_index_at_long_wavelengths": 2.65, "electronic_permittivity": 7.02, "refractive_index_at_589_nm": 3.01, "refractive_index_at_589_nm_by_polarisation": {"across c": 3.14, "along c": 2.75}, "birefringence_at_long_wavelengths": 0.116, "birefringence_at_589_nm": 0.396, "abbe_number": null, "onset_of_direct_absorption_at_1_per_μm_eV": 2.22, "onset_above_band_gap_eV": 0.37, "onset_of_direct_absorption_at_10_per_μm_eV": 3.08, "direct_absorption_at_589_nm_per_μm": 0, "efficiency_of_an_ideal_solar_cell_0.5_μm_thick_by_direct_absorption_percent": 14.6}, "structure": {"cell": {"a": 3.682, "c": 21.106}, "sites": [["Tm", "6c", 0, 0, 0.2405], ["H", "6c", 0, 0, 0.1381], ["H", "6c", 0, 0, 0.4342], ["Se", "3a", 0, 0, 0]], "relaxed_in": "r²SCAN", "starting_structure": "a calculated one from the Alexandria database"}, "ground_state": {"method": "r²SCAN", "program": "our DFT code", "energy_above_hull_meV_per_atom": 0, "magnetic_order_without_4f_moments": "none"}, "notes_on_the_results": {"notes": ["Every transition is moved up by 0.36 eV, which makes the least direct gap 2.22 eV, as in HSE06. The band gap in HSE06 is 1.84 eV, and without phonons nothing is absorbed between the two.", "The transition across r²SCAN's least direct gap, at Γ, is allowed: its Kane energy 2|p|²/m is 13.57 eV, as a mean over polarisations (20 across c and 0.00 along c). That is summed over the 2 transitions within about 0.03 eV of the lowest.", "Some polarisation reaches 1 per μm at 2.22 eV, and at 2.41 eV all of them do, a spread of 0.20 eV. By axis, it is first reached at 2.22 eV across c and 2.41 eV along c.", "Up to 9 eV, the mean ε₂, smoothed by 0.1 eV, has peaks of 1.9 at 2.4 eV, 12 at 5.4 eV and 11 at 6.3 eV.", "The mean index rises by 0.0245 from 656 to 486 nm, for an Abbe number of 82.6, which doesn't count, since the crystal absorbs at or near those wavelengths.", "Sunlight (AM1.5G) offers 18.4 mA/cm² above the band gap of 1.84 eV, of which a film 500 nm thick on a mirror, with no reflection at its front, absorbs 10.3 by direct transitions. With only the radiative loss of a perfect absorber with that gap, a film's efficiency would be 14.6%. With so indirect a gap a real film also absorbs with a phonon's help, as silicon does, and could be far more efficient."]}, "run_times": {"this_property": ["Our DFT code, HSE06 single point with band energies (7 atoms, 108 k-points, bands at 3 k-points): 21 s on 16 vCPUs (Intel Xeon).", "Our DFT code, r²SCAN single point with independent-particle optics (7 atoms, 242 k-points, 121-point k-mesh for the optics, 51 bands, k·p interpolation between the k-points): 23 s on 4 vCPUs (Intel Xeon).", "Our DFT code, r²SCAN single point with independent-particle optics (7 atoms, 242 k-points, 1 k-point for the optics, 21 empty bands): 8 s on 4 vCPUs (Intel Xeon).", "Together these used 7.7 vCPU-minutes."]}}